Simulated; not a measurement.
{"formula": "BaAgAuGeSe4", "space_group": "C2", "property": "effective masses", "method": {"name": "r²SCAN+rVV10 without spin–orbit coupling or phonons, as the bare bands' conductivity masses, averaged over each edge's carriers at 300 K", "program": "The DFT code and BoltzTraP2 26.3.1"}, "notes": ["A carrier's mass is the harmonic mean over directions.", "The distance to the next band is the least at one k-point, among the states within 0.1 eV of the edge.", "Coordinates of k are in the reciprocal axes of the conventional cell.", "The remaining notes are on the crystal's structure and ground state.", "r²SCAN+rVV10 puts Cu's and Ag's filled d levels too high, so such a compound's gap is typically 0.6 to 1.1 eV too narrow, and can close."], "caution": "Some of these results are doubtful; see the notes after them.", "structure": {"cell": {"a": 9.983, "b": 8.336, "c": 6.89, "beta": 131.18}, "sites": [["Ag", "2a", 0, 0, 0], ["Ba", "2b", 0, 0.6793, 0.5], ["Au", "2a", 0, 0.3456, 0], ["Ge", "2b", 0, 0.175, 0.5], ["Se", "4c", 0.1827, 0.3394, 0.8778], ["Se", "4c", 0.1869, 0.0111, 0.4899]], "relaxed_in": "r²SCAN+rVV10", "starting_structure": "a calculated one from the Open Quantum Materials Database"}, "values": {"electron_mass_mₑ": 0.53, "electron_masses_by_direction_mₑ": {"along b": 0.42, "at 17° from c": 0.51, "at 17° from the normal to the bc plane": 0.76}, "electron_density_of_states_mass_mₑ": 0.58, "effective_density_of_conduction_states_at_300_K_per_cm3": 1.1e+19, "conduction_bottom_at": "zone-boundary point k = (0, 1, 0)", "distance_to_the_next_conduction_band_eV": 1.53, "hole_mass_mₑ": 0.42, "hole_masses_by_direction_mₑ": {"at 16° from the normal to the bc plane": 0.26, "along b": 0.52, "at 16° from c": 0.68}, "hole_density_of_states_mass_mₑ": 0.46, "effective_density_of_valence_states_at_300_K_per_cm3": 7.9e+18, "valence_top_at": "zone-boundary point k = (0, 1, 0)", "distance_to_the_next_valence_band_eV": 1.51}, "ground_state": {"method": "r²SCAN+rVV10", "program": "dft", "energy_above_hull_meV_per_atom": 9, "magnetic_order": "none"}, "notes_on_the_results": {"notes": ["The gap of these bands, 0.37 eV, is well under HSE06's with spin–orbit coupling, 0.80, so a light band's mass is probably too light."], "on_the_method": {"known_error": "These bands' gap is far from HSE06's, which our tests don't cover, and a light band's mass can then be off by a factor of two or more."}}, "run_times": {"this_property": ["r²SCAN+rVV10 single point with band energies, 6 runs (8 atoms, 96 k-points): from 15 s (bands at 89 k-points) to 31 s (bands at 260 k-points) on 16 vCPUs (AMD EPYC), summing to 2.2 min.", "BoltzTraP2, band interpolation and Boltzmann transport (8 atoms, 2 bands, 582 irreducible k-points): 21 s on 4 vCPUs (AMD EPYC).", "Together these used 37 vCPU-minutes."]}}